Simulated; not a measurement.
{"formula": "ZrSe3", "space_group": "P2_1/m", "property": "the electronic permittivity and Born charges in a chosen functional, on the same structure", "method": {"name": "the electrons' response, starting from the crystal as relaxed in r²SCAN+rVV10", "program": "our DFT code", "settings": {"functional": "pbesol"}, "run_in": "PBEsol", "as_run": ["Our DFT code calculated the response to a field by perturbation theory in PBEsol, on the structure from r²SCAN+rVV10."], "by_quantity": ["birefringence: PBEsol, on the structure from r²SCAN+rVV10, of the electrons alone, at long wavelengths; in size", "electronic permittivity: PBEsol, on the structure from r²SCAN+rVV10", "refractive index: PBEsol, on the structure from r²SCAN+rVV10, of the electrons alone, at long wavelengths"], "in_general": "Perturbation theory in the chosen functional, with no U, gives the electrons' response to a uniform field, with local fields and exchange and correlation. The structure and magnetic order stay the ground state's, so a difference between functionals is the electrons' alone. Against about 20 crystals' measurements, the mean permittivity in PBEsol was typically 10% high, in r²SCAN 4% high and in HSE06 2% off, more at narrow gaps. Our DFT code, or in a repeat VASP, gives the permittivity and the Born charges, and our own scripts impose the crystal's symmetry and the charges' sum rule, and take square roots for the indices."}, "notes": ["Our DFT code calculated the response to a field by perturbation theory in PBEsol, on the structure from r²SCAN+rVV10."], "structure": {"cell": {"a": 5.438, "b": 3.762, "c": 9.494, "beta": 97.56}, "sites": [["Zr", "2e", 0.2144, 0.25, 0.3435], ["Se", "2e", 0.0446, 0.25, 0.8267], ["Se", "2e", 0.6141, 0.25, 0.8326], ["Se", "2e", 0.737, 0.25, 0.4456]], "relaxed_in": "r²SCAN+rVV10", "starting_structure": "a measured one from the Crystallography Open Database"}, "values": {"electronic_permittivity_in_PBEsol": 11.24, "refractive_index_in_PBEsol": 3.352, "birefringence_in_PBEsol": 0.99}, "notes_on_the_results": {"notes": ["Electronic permittivity ε∞, with the ions held: 12.72 along b, and from 7.33 to 13.67 in the plane of a and c, with a mean of 11.24. Well below the gap and above the vibrations, the mean gives a refractive index of 3.352, and the birefringence is 0.990. Light that passes straight through the layers has indices of 3.567 and 3.697, which differ by 0.130.", "Born charges in e, as means over directions: Zr +3.23 (principal values +1.68, +2.27 and +5.73), Se1 −0.75 (principal values −1.50, −0.71 and −0.04), Se2 −0.65 (principal values −1.57, −0.55 and +0.18), Se3 −1.83 (principal values −2.66, −1.82 and −1.01)."]}, "run_times": {"this_calculation": ["Our DFT code, PBEsol single point (8 atoms, 120 k-points): 37 s on 4 vCPUs (Intel Xeon).", "Our DFT code, PBEsol DFPT permittivity and Born charges with their ground state (8 atoms, 120 k-points, 512-point k-mesh for the density and further k-points of its own for the field's response): 1.9 min on 16 vCPUs (Intel Xeon).", "Together these used 33 vCPU-minutes."]}}